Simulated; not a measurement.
{"formula": "La5Ag2", "space_group": "C2/c", "property": "plasma frequency and Fermi velocity", "method": {"name": "r²SCAN", "program": "The DFT code and BoltzTraP2 26.3.1", "known_error": "In our tests on 28 metals, its plasma frequencies missed the measured ones by 13% in the median and were mostly too high, most of all in the magnets Fe and FeSn, at 1.7 and 2.6 times the measured."}, "notes": ["BoltzTraP2 interpolated the bands from 2548 irreducible k-points. The sums over the Fermi surface are at 300 K, without spin–orbit coupling. The plasma frequency is Drude's, unscreened. All electrons are taken to have one mean free path λ, which isn't calculated. Correlations that make electrons heavier are left out."], "values": {"plasma_frequency_eV": 1.92, "rms_fermi_velocity_1e5_m_per_s": 2.21, "resistivity_times_mean_free_path_1e-16_ohm_m2": 31.9, "lowest_plasma_frequency_eV": 1.74, "highest_plasma_frequency_eV": 2.15, "resistivity_times_mean_free_path_along_best_axis_1e-16_ohm_m2": 26.3, "resistivity_times_mean_free_path_along_worst_axis_1e-16_ohm_m2": 37.4}, "structure": {"cell": {"a": 17.916, "b": 7.207, "c": 7.204, "beta": 94.39}, "sites": [["La", "4e", 0, 0.0419, 0.25], ["La", "8f", 0.0887, 0.378, 0.976], ["La", "8f", 0.2258, 0.0575, 0.2946], ["Ag", "8f", 0.1125, 0.2125, 0.5565]], "relaxed_in": "r²SCAN", "starting_structure": "a calculated one from the Alexandria database"}, "ground_state": {"method": "r²SCAN", "program": "dft", "energy_above_hull_meV_per_atom": 42, "magnetic_order": "none"}, "notes_on_the_results": {"notes": ["The plasma frequency is 2.15 eV along a, 1.84 normal to the ab plane and 1.74 along b, with a root mean square of 1.92. On their own k-mesh, these sums have 0.95 states per eV and atom at the Fermi level.", "The resistivity times λ is 26.3 × 10⁻¹⁶ Ω m² along a, 34.1 normal to the ab plane and 37.4 along b, with a harmonic mean of 31.9."]}, "run_times": {"this_property": ["r²SCAN single point with band energies, 10 runs (14 atoms, 120 k-points): from 29 s (bands at 48 k-points) to 4.0 min (bands at 1,274 k-points) on 16 vCPUs (Intel Xeon), summing to 16 min.", "BoltzTraP2, band interpolation and Boltzmann transport, 5 runs (14 atoms): from 3 s (12 bands, 137 irreducible k-points) to 31 s (12 bands, 2,548 irreducible k-points) on 4 vCPUs (Intel Xeon), summing to 51 s.", "Together these used 4.2 vCPU-hours."]}}